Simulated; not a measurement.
{"material": "MnPdGe on GaN(000-1)", "family": "contacts to nitride semiconductors", "design": {"semiconductor": "GaN", "face": "(000-1)", "contact": "MnPdGe"}, "method": "Our DFT code. The contact is strained by up to 7% to fit the semiconductor's face, in up to eight orientations. For each, the learned potential PET-MAD searches where the two crystals end and how their outer atoms lie. Cells are ranked by its interface energy plus its energy for straining 1 nm of the contact. The lowest four, of those within 0.4 J/m² of the lowest, are relaxed in r²SCAN with PAW at 480 eV. Each alternates semiconductor and contact, with no vacuum and two interfaces, which are searched separately. Unless the face is polar, its barrier is the mean of the two. The electrostatic potential in the semiconductor's middle places the bulk's HSE06 band edges against r²SCAN's Fermi level, and the result is the mean over the cells. A cell's k-mesh is shifted to leave out the zone's centre and its other high-symmetry points, so that r²SCAN's narrow gap holds the Fermi level back less. VASP supplied the edges' small steps from the k-mesh to the true extrema, and the valence edge's rise by spin–orbit coupling.", "check_against_measurements": {"summary": "This method failed its comparison with measurements on such contacts. Against published electron barriers of 13 contacts on GaN and AlN, it was 1.16 eV off (root mean square), though studies of n-type and p-type layers differ by more than that among themselves. Within one study, the difference between two contacts was 1.00 eV off, which is worse than the 0.42 eV of predicting none. AlGaN₂, BN, most compounds and interface energies are unchecked. That comparison came before the search was made to favour stoichiometric faces, and a rerun of most of its cases was still worse than predicting none. The calculated gaps of GaN and AlN are 3.15 and 5.61 eV, against a measured 3.43 (Liu et al., MRS Proceedings) and 6.02 (Physical Review B 82, 075208, 2010). So these values are this method's, and aren't known to be a real contact's.", "properties": {}}, "no_result": "1 of its 1 cells gave no result, as their electrons didn't reach self-consistency, their distances or energies were impossible, or their runs were lost.", "run_times": ["structure search with the learned potential PET-MAD, 2 runs (109 to 210 atoms): 688 to 777 s each on 16 vCPUs (AMD EPYC, Intel Xeon)."]}